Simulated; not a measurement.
{"formula": "NdSbTe", "space_group": "P4/nmm", "property": "Seebeck coefficient against doping and temperature", "of": {"carriers": "holes"}, "method": {"name": "Boltzmann equation at a constant relaxation time, on r²SCAN's bands with spin–orbit coupling and without rVV10", "program": "VASP 6.6.1 and BoltzTraP2 26.3.1", "known_error": "In our tests on six undoped semimetals at 300 K, it had the wrong sign in four, and missed the measured coefficients by 9 to 177 μV/K. In later tests with our DFT code on ScAs and WSi₂, whose bands overlap by over 1 eV, it had the right signs, and missed their small coefficients by up to 7 μV/K. Our only test on a doped crystal whose bands overlap by over 0.1 eV in r²SCAN was Cu₃SbSe₄, which is really a semiconductor, and there it missed measured coefficients by up to 340 μV/K."}, "notes": ["The bands are VASP's, with its own PAW files, since our DFT code can't give spin–orbit coupling with the PAW files that we made to hold 4f in the core. So their gap without the coupling can differ from the ground state's.", "BoltzTraP2 interpolated the bands from 655 k-points that symmetry leaves distinct, and misses further points near the edges by about 12 meV.", "Each mass is that of one parabolic band with as many holes and the same conductivity or Seebeck coefficient. Those are of the holes alone, and count the undoped crystal's own among them.", "The values without an axis are for grains of all orientations side by side.", "While one sign of carrier conducts, the coefficient depends on how the relaxation time changes with energy, and not on its length. The second set of values has scattering in proportion to the density of states, which in doped crystals missed measurements by more, nearly always falling short, and sometimes had the wrong sign. Among undoped semimetals it had the measured sign in CoSi, NbP, NbAs, TaAs and ScAs, but on r²SCAN's bands not in Fe₂VAl.", "Doping only moves the Fermi level in the static crystal's bands, which is crude at 10²¹ per cm³. Phonon drag and polarons are left out, and whether the crystal can be so doped or so heated isn't calculated.", "The remaining notes are on the crystal's structure and ground state.", "Nd is calculated as trivalent, with its 4f electrons held in the core, so their moment and levels are left out. Its PAW file is pslibrary's, regenerated with an added f projector that was set by agreement with VASP.", "The ground state's values with spin–orbit coupling are our DFT code's without it, plus the changes that VASP finds in r²SCAN, since our DFT code can't add it with our PAW files that hold 4f electrons in the core."], "caution": "Some of these results are doubtful; see the notes after them.", "values": {"seebeck_coefficient_microvolt_per_K": null}, "structure": {"origin_choice": 2, "cell": {"a": 4.32, "c": 9.549}, "sites": [["Nd", "2c", 0.25, 0.25, 0.2757], ["Sb", "2a", 0.75, 0.25, 0], ["Te", "2c", 0.25, 0.25, 0.6234]], "relaxed_in": "r²SCAN+rVV10", "starting_structure": "a calculated one from the Materials Project"}, "ground_state": {"method": "r²SCAN+rVV10", "program": "our DFT code", "energy_above_hull_meV_per_atom": 0, "magnetic_order_without_4f_moments": "none"}, "notes_on_the_results": {"notes": ["The interpolation misses further points near the edges by about 12 meV, which is more than our check allows. So the figures are only a guide, and aren't counted as this crystal's values.", "The undoped crystal's own electrons and holes change the coefficient by 10 μV/K or more up to 10²¹ per cm³ at 300 K, up to 10²¹ at 600 K and up to 10²¹ at 900 K, and the second set's often at heavier doping and lower temperature too. Those values, of which some even have their sign reversed, hang on the overlap, and on giving electrons and holes the same relaxation time. r²SCAN can close a real gap.", "The bands have an overlap of 0.29 eV, against an overlap of 0.34 eV without spin–orbit coupling. A narrow gap or an overlap can change much with the method, and these results with it. The 4f electrons of Nd are held in the core. That leaves out their moments, which would scatter the carriers, and their levels, which may lie in the gap and trap them.", "Within 0.3 eV of their top, the valence bands have maxima at a point near k = (0.1, 0.1, 0) (4 valleys), at a point near k = (0.3, 0.12, 0.5) (8 valleys, 0.08 eV lower), at a point near k = (0.24, 0.17, 0.08) (16 valleys, 0.12 eV lower), at a point near k = (0.42, 0, 0.5) (4 valleys, 0.13 eV lower) and further off at other points. Here k is in the reciprocal axes of the conventional cell. Valleys with a barrier of under 15 meV between them count as one.", "If the real crystal has a gap, even HSE06 may leave it too narrow or closed, since the structure was relaxed without one, which can move the bonds that set it.", "The undoped values hang on the overlap, and the coefficient above all on the assumption that electrons and holes have the same relaxation time.", "The highest power factor is sought among the dopings of 10¹⁷ to 10²¹ per cm³ that give the coefficient the carriers' own sign, and leave the Fermi level within 0.5 eV of the overlap. At 600 and 900 K it is still rising at one of those limits. At 300, 600 and 900 K its coefficient is under 100 μV/K in size, so the carriers' own conduction of heat would leave a poor thermoelectric."]}, "run_times": {"this_property": ["VASP, r²SCAN single point, 3 runs (6 atoms): from 48 s (32 k-points, light settings) to 1.8 min (294 k-points) on 4 vCPUs (AMD EPYC), summing to 3.6 min.", "VASP, r²SCAN single point with band energies (6 atoms, 256 k-points, bands at 376 k-points): 15 min on 4 vCPUs (AMD EPYC).", "VASP, r²SCAN+SOC single point with band energies, 4 runs (6 atoms, 294 k-points): from 18 min (bands at 32 k-points) to 51 min (bands at 271 k-points) on 16 vCPUs, summing to 2.0 h.", "BoltzTraP2, band interpolation and Boltzmann transport (6 atoms, 12 bands, 655 irreducible k-points): 16 s on 4 vCPUs (AMD EPYC).", "BoltzTraP2, band interpolation and search for valleys (6 atoms, 12 bands, 655 irreducible k-points): 12 s on 4 vCPUs (AMD EPYC).", "Together these used 33 vCPU-hours."]}}